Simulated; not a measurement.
{"formula": "Co2Si", "space_group": "Pnma", "property": "relaxed structure and ground state", "method": {"name": "BLYP", "program": "dft", "in_general": "The crystal is relaxed with density functional theory in a plane-wave PAW code, using BLYP, a GGA functional, with spin. DFT starts from a learned potential's guess (PET-MAD or PET-OMat) where that lies near the starting structure, and from the starting structure too where the guess goes far. A few collinear magnetic orders are tried wherever a moment survives, and the relaxation keeps the starting symmetry unless such an order lowers it. All this is at 0 K, for perfectly ordered crystals, without zero-point energy, spin–orbit coupling, a Hubbard U or long-range dispersion forces."}, "structure": {"cell": {"a": 5.05, "b": 3.746, "c": 7.094}, "sites": [["Co", "4c", 0.0322, 0.25, 0.2113], ["Co", "4c", 0.1701, 0.25, 0.5647], ["Si", "4c", 0.2151, 0.25, 0.8925]], "relaxed_in": "BLYP", "starting_structure": "a measured one from the Crystallography Open Database", "before_relaxation": {"space_group": "Pnma", "cell": {"a": 4.918, "b": 3.738, "c": 7.109}, "sites": [["Co", "4c", 0.038, 0.25, 0.218], ["Co", "4c", 0.174, 0.25, 0.562], ["Si", "4c", 0.202, 0.25, 0.889]]}}, "values": {"volume_Å3_per_atom": 11.18, "density_g_per_cm3": 7.22, "formation_energy_eV_per_atom": -0.24, "band_gap_eV": 0.0, "magnetic_order": "ferromagnetic", "net_spin_moment_μB_per_formula_unit": 0.78, "largest_atomic_spin_moment_μB": 0.57}, "measured": ["Measured at an unlisted temperature: a = 4.918 Å, b = 3.738 Å and c = 7.109 Å (Wyckoff, Crystal Structures, volume 1, 1963; COD 9009209). The relaxed volume is 2.7% larger. In the measured cell, the relaxed fractional coordinates put every atom within 0.07 Å of its measured place."], "notes_on_the_results": {"notes": ["Relaxed Co₂Si: space group Pnma, 12 atoms in the primitive cell, 11.18 Å³ per atom, 7.22 g/cm³", "Neighbours: Co1 has 5 Si (2 at 2.37, 1 at 2.44 and 2 at 2.61 Å) and 8 Co at 2.58 to 2.68 Å. Co2 has 5 Si (4 at 2.31 to 2.34 and 1 at 2.77 Å) and 8 Co at 2.60 to 2.70 Å. Si has 10 Co at 2.31 to 2.77 Å. The shortest Si–Si distance is 3.23 Å.", "Formation energy: −0.240 eV per atom, from ferromagnetic hcp Co (space group P6_3/mmc) and Si (space group Fd-3m).", "Magnetism: ferromagnetic, with a net moment of 0.78 μB per formula unit (μ₀M = 0.272 T). The moments within atomic spheres, whose radii are about 0.4 of each atom's shortest bond and so grow with it, are Co1 0.57, Co2 0.30 μB. DFT often gives a metal weak moments that the real one lacks, so these may not be real.", "This is the lowest state found from 17 collinear starts. On the structure relaxed from parallel spins, rougher runs with fewer k-points give the states these energies in meV per Co, by the share of Co1–Co1 pairs that are opposed: parallel, 0; half at 3.55 Å and 3/8 at 7.01 Å (0.4 μB on only half of the Co), +5.7; half at 3.55 Å and 5/8 at 7.01 Å (0.4 μB on only half of the Co), +6.2; no moments, +7.5. With each relaxed and with the full k-points, the best other state lies 5.1 meV per Co higher.", "Band gap (BLYP): none, so it is a metal. The density of states at the Fermi level, averaged over about 0.1 eV, is 0.94 per eV per atom. Its spin polarisation is 23%, in favour of the minority spin."]}, "run_times": {"this_calculation": ["BLYP single point, 4 runs (12 atoms): from 7 s (72 k-points, spin-polarised) to 14 s (240 k-points, spin-polarised, light settings) on 4 vCPUs (AMD EPYC), summing to 42 s.", "BLYP single point, 11 runs (spin-polarised): from 7 s (24 atoms, 120 k-points, light settings) to 35 s (24 atoms, 350 k-points) on 16 vCPUs, summing to 2.3 min.", "BLYP relaxation, 2 runs (spin-polarised): 18 s (24 atoms, 144 k-points, 5 steps) and 24 s (12 atoms, 320 k-points, 6 steps) on 16 vCPUs.", "BLYP single point, 7 runs (12 atoms, 240 k-points, spin-polarised, light settings): 54 s to 3.3 min each on 4 vCPUs, summing to 13 min.", "BLYP single point, 6 runs (12 atoms, 240 k-points, spin-polarised, light settings): 40 to 93 s each on 16 vCPUs, summing to 6.5 min.", "BLYP single point with band energies (12 atoms, 700 k-points, bands at 294 k-points, spin-polarised): 15 s on 16 vCPUs (AMD EPYC).", "Together these used 3.6 vCPU-hours."]}}